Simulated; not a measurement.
{"formula": "Sr4BiI5", "space_group": "C2/m", "property": "point defect", "of": {"defect": "Bi vacancy"}, "method": {"name": "r²SCAN+rVV10 supercell at one k-point, searched from several starting structures in PBEsol, corrected for its size, and set against HSE06's band edges", "program": "VASP 6.6.1, with our DFT code for the band edges and the permittivity, and pydefect 0.10.1 for the correction", "known_error": "Seven anion vacancies' levels were 0.6 eV from measured ones on average; formation energies were 0.5 eV off for Schottky and Frenkel pairs, nearly all in halides, and a like calculation of neutral oxygen vacancies was 0.8 eV off."}, "notes": ["Charges from +3 to +1 were calculated, in a supercell of 50 atoms whose images lie 12.5 Å apart. There, at one mean-value k-point, away from Γ, VASP relaxed eight defect structures with PBEsol, and then, with r²SCAN+rVV10, the best at each charge that the defect held. A relaxation stops, often at its first step in the second functional, once it is predicted to gain under 4 meV more in the first or 8 meV in the second, and that gain is counted. One that runs out of steps may have up to 50 meV left. The size correction (after Kumagai and Oba) uses a static permittivity of 6.2 to 8.0 by axis.", "Only the nearest neighbours are listed, so longer bonds may be left out.", "The remaining notes are on the crystal's structure and ground state.", "Without spin–orbit coupling, the gap in r²SCAN+rVV10 of a compound of Pb, Bi or Po can be far wider than the real one, as it is in PbTe and Bi₂Te₃.", "With spin–orbit coupling a gap in r²SCAN+rVV10 is usually too narrow, so it needn't be nearer the real one than the gap without."], "caution": "Some of these results are doubtful; see the notes after them.", "structure": {"cell": {"a": 20.584, "b": 4.78, "c": 9.294, "beta": 106.03}, "sites": [["Sr", "4i", 0.1651, 0, 0.1063], ["Sr", "4i", 0.4955, 0, 0.7559], ["Bi", "2a", 0, 0, 0], ["I", "2c", 0, 0, 0.5], ["I", "4i", 0.3322, 0, 0.1509], ["I", "4i", 0.3278, 0, 0.6485]], "relaxed_in": "r²SCAN+rVV10", "starting_structure": "a calculated one from the Open Quantum Materials Database"}, "values": {"host_band_gap_eV": 1.99, "stable_charges": [2, 1, 0], "further_charges_may_be_stable": true, "transition_levels": [{"charges": "+2/+1", "above_valence_band_eV": 0.32, "below_conduction_band_eV": 1.66}, {"charges": "+1/0", "above_valence_band_eV": 1.88, "below_conduction_band_eV": 0.11, "kind": "shallow donor"}], "formation_energy_with_fermi_level_at_valence_band_top_eV": {"+3": -0.87, "+2": -1.14, "+1": -0.82, "0": 1.06}, "formation_energy_with_fermi_level_in_mid_gap_eV": 0.18, "growth_for_these_energies": {"favours_the_defect": "most", "chemical_potentials_from_elements_at_0_K_eV": {"Bi": -3.12}, "in_equilibrium_with": ["the phases into which the crystal would decompose, in its place", "elemental Sr", "solid SrI₂ from the Materials Project", "solid Sr₃BiI₃ from Alexandria"]}, "opposite_growth": {"chemical_potentials_from_elements_at_0_K_eV": {"Bi": -0.24}, "in_equilibrium_with": ["the phases into which the crystal would decompose, in its place", "solid Sr₃BiI₃ from Alexandria", "solid SrBiI from Alexandria"], "adds_to_formation_energy_eV": 2.88}, "unpaired_electrons": {"+2": 1, "+1": 0}, "capture_of_a_carrier": {"charge_before": 2, "captures": "electron", "zero_phonon_line_eV": 1.66, "relaxation_energy_eV": 0.45, "mean_phonon_energy_meV": 11, "huang_rhys_factor": 40.2, "classical_barrier_to_nonradiative_capture_eV": 0.81, "emission_peak_if_radiative_eV": 1.21, "emission_width_at_300_K_eV": 0.36}}, "ground_state": {"method": "r²SCAN+rVV10", "program": "our DFT code", "energy_above_hull_meV_per_atom": 7, "magnetic_order": "none"}, "repeats": [{"of": "the study of a defect", "report": ["With r²SCAN+rVV10, our DFT code recomputed the charge states that are stable or nearly so, on VASP's structures, with its own PAW files and elemental energies. The conditions of growth, the permittivity and HSE06's shift of the band edges weren't recomputed. Our DFT code's orbitals weren't examined, so VASP's runs decide which states count, and which of them move with a band edge. VASP's values are in brackets. Counting from the valence-band top, it has (+2/+1) at 0.35 eV (0.32 eV); (+1/0) shallow, about 0.11 eV from the conduction-band bottom by a hydrogen-like model (shallow, about 0.11 eV from the conduction-band bottom by a hydrogen-like model). The defect's formation energy in mid-gap is 0.23 eV (0.18 eV), and its emission peaks at 1.20 eV (1.21 eV). The band is 0.36 eV wide (0.36 eV) at 300 K, but that keeps the phonons' energy from VASP's forces. A shallow level comes from our DFT code's own mass, but the search for a deeper state wasn't repeated. The light is that of the transition that was picked from VASP's levels, and its relaxation is 0.44 eV (0.45 eV).", "VASP finds no acceptor level, and the states that our DFT code repeated give none. A shallow level is a hydrogen-like estimate from our DFT code's own mass, and the search for a deeper state wasn't repeated."], "run_times": {"this_calculation": ["Our DFT code, r²SCAN+rVV10 single point, 4 runs (1 k-point): from 51 s (50 atoms) to 92 s (49 atoms, charged cell) on 4 vCPUs (Intel Xeon), summing to 5.3 min.", "Our DFT code, r²SCAN+rVV10 single point (49 atoms, 1 k-point, spin-polarised, charged cell): 32 s on 16 vCPUs (Intel Xeon).", "pydefect, finite-size charge corrections, 4 runs: 2 to 4 s each on 4 vCPUs (Intel Xeon), summing to 11 s.", "Our DFT code, r²SCAN+rVV10 single point with band energies (10 atoms, 48 k-points, bands at 4 k-points): 32 s on 4 vCPUs (Intel Xeon).", "Our DFT code, r²SCAN+rVV10 single point with band energies (10 atoms, 48 k-points, bands at 26 k-points): 10 s on 16 vCPUs (Intel Xeon).", "Together these used 35 vCPU-minutes."]}}], "notes_on_the_results": {"notes": ["Aligned by the mean electrostatic potential, HSE06's valence-band top lies 0.19 eV below r²SCAN+rVV10's, and its conduction-band bottom 0.18 eV above r²SCAN+rVV10's, whose gap is 1.61 eV with the supercell's settings. These values leave out spin–orbit coupling, which narrows the ground state's gap by 0.28 eV. Unless it is said below, a deep level stays put while those edges move, so its depth changes by that edge's shift.", "The level (+1/0) is shallow: no supercell had that charge, and a hydrogen-like model with a calculated band mass of 0.42 free-electron masses binds it by roughly 0.11 eV.", "At a charge of +2, with one unpaired electron and 67% of the atoms' spin on two Bi and six Sr, its 6 nearest Sr (at first 3.28 Å away) move about 0.15 Å outwards. At a charge of +1, its 6 nearest Sr (at first 3.28 Å away) move by under 0.05 Å on average.", "At a charge of +3 it or the atoms near it can rearrange, but the best such structure that was found misses being stable by 0.27 eV where it comes nearest: one Sr atom nearby moves 1.4 Å away from the site, and then has 6 I at 3.18 to 3.59 Å, while one other Sr atom moves 1.4 Å away from the site.", "These energies put the crystal 7 meV per atom above its competing phases of other formulas, which is within the functional's error, so it is taken as level with them, which narrows the chemical potentials' range or fixes them.", "At a charge of +2 the defect can capture an electron from the conduction-band bottom, which frees 1.66 eV. The atoms then move, by 8.1 amu^½ Å in mass-weighted distance, and give 0.45 eV to phonons, so the emission peaks at 1.21 eV. Of that relaxation, 0.15 eV is the correction for the cell's size, mostly for the ions' polarisation beyond it. The motion and its forces are only those within the cell. By the forces that set off that motion, the phonons' mean energy is 11 meV, and so the Huang–Rhys factor is 40. That makes the band 0.17 eV wide at half its height in the cold, and 0.36 eV at 300 K. The two states' parabolas cross 0.81 eV up, which is the classical barrier to capture without light. Any error in HSE06's gap passes into these energies. Stiff modes rule the phonons' mean energy, so the Huang–Rhys factor is a lower bound. In our tests in GaN, this method's emission peaks were 0.15 to 0.9 eV too low.", "No run was made at a charge of 0, so a deeper state there isn't ruled out. No run was made at a negative charge, since the search stops where PBEsol shows no level of the defect's own for more electrons, so such a state isn't ruled out. No search was made for a distortion that traps its electron on the host's atoms, and one so light is taken to stay free.", "With the Fermi level at the valence-band top, I on Bi's site and a distant vacancy of I together cost 1.3 eV less, so there this vacancy may turn into such a pair.", "I₂ is taken as no richer than at 1000 K and 1 bar, and all else is at 0 K. With the Fermi level less than 0.82 eV above the valence-band top its energy is below zero, so it would form until it had pushed the Fermi level back."]}, "run_times": {"this_property": ["Our DFT code, r²SCAN single point, 2 runs (10 atoms): 7 s (24 k-points) and 32 s (96 k-points) on 4 vCPUs.", "Our DFT code, r²SCAN single point with band energies (10 atoms, 24 k-points, bands at 74 k-points): 14 s on 16 vCPUs (Intel Xeon).", "Our DFT code, r²SCAN single point with band energies, 2 runs (10 atoms): 13 s (48 k-points, bands at 4 k-points) and 30 s (24 k-points, bands at 37 k-points) on 4 vCPUs (Intel Xeon).", "Our DFT code, HSE06 single point with band energies (10 atoms, 30 k-points, bands at 2 k-points): 2.5 min on 16 vCPUs (Intel Xeon).", "Our DFT code, r²SCAN DFPT Γ-point phonons, permittivity and Born charges with their ground state (10 atoms, 36 k-points, further k-points of its own for the field's response): 2.2 min on 16 vCPUs (Intel Xeon).", "pydefect, finite-size charge corrections, 13 runs: 1 to 3 s each on 4 vCPUs (AMD EPYC), summing to 27 s.", "Its runs, timed or not, include those on the perfect crystal, and any on an element, but not those behind its hull of competing phases."]}}